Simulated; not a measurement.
{"formula": "CaZn2(PO4)2", "space_group": "P-1", "property": "Seebeck coefficient against doping and temperature", "of": {"carriers": "holes"}, "method": {"name": "Boltzmann equation at a constant relaxation time, on r²SCAN's bands with spin–orbit coupling", "program": "The DFT code and BoltzTraP2 26.3.1"}, "notes": ["BoltzTraP2 interpolated the bands from 218 k-points that symmetry leaves distinct, and misses further points near the edges by about 1 meV.", "Each mass is that of one parabolic band with as many holes and the same conductivity or Seebeck coefficient.", "The values without an axis are for grains of all orientations side by side. In so low a symmetry the axes are the conductivity's principal ones, which are found anew at each doping and temperature.", "While one sign of carrier conducts, the coefficient depends on how the relaxation time changes with energy, and not on its length. The second set of values has scattering in proportion to the density of states, which in doped crystals missed measurements by more, nearly always falling short, and sometimes had the wrong sign.", "Doping only moves the Fermi level in the static crystal's bands, which is crude at 10²¹ per cm³. Phonon drag and polarons are left out, and whether the crystal can be so doped or so heated isn't calculated.", "The remaining notes are on the crystal's structure and ground state.", "The gap in r²SCAN is typically 20 to 30% too narrow, by our tests."], "caution": "Some of these results are doubtful; see the notes after them.", "structure": {"cell": {"a": 4.963, "b": 8.411, "c": 8.955, "alpha": 113.74, "beta": 102.32, "gamma": 94.29}, "sites": [["Ca", "2i", 0.2236, 0.2319, 0.0552], ["Zn", "2i", 0.1631, 0.4213, 0.7156], ["Zn", "2i", 0.3795, 0.11, 0.4134], ["P", "2i", 0.1101, 0.7802, 0.6932], ["P", "2i", 0.3144, 0.7071, 0.1785], ["O", "2i", -0.0073, 0.6697, 0.1471], ["O", "2i", 0.0094, 0.3857, 0.293], ["O", "2i", 0.0405, 0.9395, 0.8299], ["O", "2i", 0.0588, 0.2259, 0.4792], ["O", "2i", 0.3793, 0.7539, 0.0425], ["O", "2i", 0.4243, 0.7876, 0.7025], ["O", "2i", 0.4352, 0.8674, 0.3556], ["O", "2i", 0.4365, 0.5495, 0.1948]], "relaxed_in": "r²SCAN", "starting_structure": "a calculated one from the Materials Project"}, "values": {"net_doping_per_cm3": [1e+18, 1e+19, 1e+20, 1e+21], "seebeck_coefficient_microvolt_per_K": {"300 K": [717, 518, 320, 120], "600 K": [761, 563, 364, 163], "900 K": [803, 605, 407, 210]}, "seebeck_coefficient_with_scattering_by_density_of_states_microvolt_per_K": {"300 K": [683, 485, 288, 95], "600 K": [739, 541, 342, 142], "900 K": [778, 580, 381, 183]}, "seebeck_coefficient_by_axis_microvolt_per_K": {"best conducting": {"300 K": [720, 522, 323, 122], "600 K": [756, 558, 359, 155], "900 K": [785, 586, 388, 187]}, "second": {"300 K": [714, 516, 317, 117], "600 K": [770, 572, 374, 177], "900 K": [837, 638, 441, 252]}, "third": {"300 K": [702, 503, 305, 106], "600 K": [778, 580, 382, 192], "900 K": [841, 643, 445, 252]}}, "conductivity_over_relaxation_time_1e18_per_ohm_m_s": {"300 K": [0.0048, 0.048, 0.48, 4.1], "600 K": [0.003, 0.03, 0.29, 2.5], "900 K": [0.002, 0.02, 0.2, 1.8]}, "conductivity_over_relaxation_time_by_axis_1e18_per_ohm_m_s": {"best conducting": {"300 K": [0.01, 0.1, 0.99, 8.6], "600 K": [0.0061, 0.061, 0.6, 5.2], "900 K": [0.004, 0.04, 0.39, 3.5]}, "second": {"300 K": [0.0028, 0.028, 0.27, 2.3], "600 K": [0.0017, 0.017, 0.17, 1.5], "900 K": [0.0013, 0.013, 0.13, 1.2]}, "third": {"300 K": [0.0017, 0.017, 0.17, 1.3], "600 K": [0.001, 0.01, 0.1, 0.88], "900 K": [0.00081, 0.0081, 0.08, 0.75]}}, "fermi_level_below_the_valence_band_top_eV": {"300 K": [-0.16, -0.1, -0.04, 0.03], "600 K": [-0.38, -0.26, -0.14, -0.01], "900 K": [-0.61, -0.43, -0.25, -0.07]}, "conductivity_mass_in_electron_masses": {"300 K": [5.8, 5.8, 5.9, 6.9], "600 K": [9.5, 9.5, 9.7, 11], "900 K": [14, 14, 14, 16]}, "seebeck_mass_in_electron_masses": {"300 K": [5.6, 5.6, 5.5, 4.5], "600 K": [4.0, 4.0, 3.9, 3.5], "900 K": [3.7, 3.7, 3.7, 3.5]}, "highest_power_factor_over_relaxation_time_1e10_W_per_m_K2_s": {"300 K": 7.3, "600 K": 7.0, "900 K": 7.9}, "doping_at_that_power_factor_per_cm3": {"300 K": 4e+20, "600 K": 7e+20, "900 K": 1e+21}, "seebeck_coefficient_at_that_power_factor_microvolt_per_K": {"300 K": 190, "600 K": 197, "900 K": 210}, "gap_of_these_bands_eV": 4.61}, "ground_state": {"method": "r²SCAN", "program": "dft", "energy_above_hull_meV_per_atom": 0, "magnetic_order": "none"}, "notes_on_the_results": {"notes": ["The holes are so heavy that they may hop rather than move in bands, which the calculation assumes.", "The bands have a gap of 4.61 eV, against a gap of 4.61 eV without spin–orbit coupling.", "Within 0.3 eV of their top, the valence bands have maxima at the zone-boundary point k = (0.5, 0.5, −0.5) (one valley), at the zone-boundary point k = (0, 0.5, 0) (one valley, 0.15 eV lower), at a point near k = (−0.33, 0.04, 0.42) (2 valleys, 0.17 eV lower), at the zone-boundary point k = (0.5, 0, −0.5) (one valley, 0.22 eV lower) and further off at other points. Here k is in the reciprocal axes of the conventional cell. Valleys with a barrier of under 15 meV between them count as one.", "The highest power factor is sought among the dopings of 10¹⁷ to 10²¹ per cm³ that give the coefficient the carriers' own sign, and leave the Fermi level within 0.5 eV of the gap. At 900 K it is still rising at one of those limits."], "on_the_method": {"known_error": "In our only tests with gaps over 1 eV in r²SCAN, on three oxides and TiCoSb, whose gaps reach 2.2 eV, it fell short of all 14 measured coefficients, typically by a third."}}, "run_times": {"this_property": ["r²SCAN+SOC single point with band energies, 3 runs (26 atoms, 40 k-points): from 56 s (bands at 53 k-points) to 2.0 min (bands at 137 k-points) on 16 vCPUs (AMD EPYC), summing to 4.0 min.", "BoltzTraP2, band interpolation and Boltzmann transport (26 atoms, 14 bands, 218 irreducible k-points): 7 s on 4 vCPUs (AMD EPYC).", "BoltzTraP2, band interpolation and search for valleys (26 atoms, 14 bands, 218 irreducible k-points): 4 s on 4 vCPUs (AMD EPYC).", "Together these used 65 vCPU-minutes."]}}